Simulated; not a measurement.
{"formula": "Ca3Mn2O7", "space_group": "I4/mmm", "property": "orbital make-up of the electronic states", "method": {"name": "r²SCAN+U (U = 1.7 eV on Mn), with Löwdin's projections of the states", "program": "our DFT code", "known_error": "In our tests on eleven compounds of Cr to Ni, VASP's U, which acts on other orbitals than our DFT code's, gave the d states 1 to 9 points more of the valence edge, in one made the lowest empty state another band's, and moved the d states' centre up by up to 0.4 eV and the anion's p down by up to 0.6 in the five where those were compared, while another choice of orbitals often changes a share by 10 to 60% of itself."}, "notes": ["Our DFT code projects the states on free atoms' orbitals, made orthogonal by Löwdin's method, and our own script averages over energy, so counts and shares are approximate.", "A shell's centre is the mean energy of the middle 80% of its filled states, over all its element's atoms, and its marks are the means around their 10% and 90% points. Its count includes its share of the bonds, so a formally empty shell has one too.", "What a shell has below the lowest energy that is counted, as in the 2s bands of N, O and F, is left out, so its count can be short.", "Energies are from the valence-band top, and states are counted down to −12 eV. A shell may have gaps between its marks, so its centre is a mean and needn't be a level. Weight in a distant band can pull a mark far out, and the centre too.", "The U lowers the filled states of the shell that it acts on and raises the empty ones, so these figures depend on its size.", "The shares of the highest filled and the lowest empty state are means over any states that are degenerate with them. Those within 0.3 eV can differ, since a flatter band nearby can outweigh that state.", "The rest of the states lies in shells that aren't named, such as most elements' outer s, or in no orbital, as between the atoms. Most metals' empty p shells aren't projected on, so their neighbours' counts and shares take in part of that weight.", "The empty d shell of Ca is projected on for the shares, and not for the counts.", "The d shell of Ca is wide enough to take in part of the neighbours' states, so its weight in the filled states can be too high.", "The remaining notes are on the crystal's structure and ground state.", "A real form can lie above another if it is made at high pressure or temperature. DFT can also misrank two forms, as r²SCAN puts rutile above anatase, and hcp Co above bcc.", "In our tests on oxides, the gap in r²SCAN with a U missed measured ones by 0.5 eV on average, and was about as often too wide as too narrow.", "r²SCAN+U can choose the wrong magnetic order, or give one to a crystal that really has none."], "caution": "The crystal's structure or ground state is in some doubt; see the notes after the results.", "values": {"filled_shells": {"Mn 3d": {"electrons_per_atom": 4.8, "centre_eV": -4.24, "lower_mark_eV": -5.8, "upper_mark_eV": -1.1}, "O 2p": {"electrons_per_atom": 5.2, "centre_eV": -2.45, "lower_mark_eV": -5.3, "upper_mark_eV": -0.5}}, "shares_within_0.3_eV_of_the_valence_band_top_percent": {"O 2p": 96, "Ca 3d": 2, "Mn 3d": 1, "the rest": 1}, "shares_within_0.3_eV_of_the_conduction_band_bottom_percent": {"Mn 3d": 80, "O 2p": 9, "Ca 3d": 1, "the rest": 10}, "shares_of_the_highest_filled_state_percent": {"O 2p": 98, "Ca 3d": 1, "the rest": 1}, "shares_of_the_lowest_empty_state_percent": {"Mn 3d": 85, "O 2p": 4, "Ca 3d": 1, "the rest": 10}}, "structure": {"cell": {"a": 3.713, "c": 19.227}, "sites": [["Ca", "2a", 0, 0, 0], ["Ca", "4e", 0, 0, 0.1844], ["Mn", "4e", 0, 0, 0.4007], ["O", "2b", 0, 0, 0.5], ["O", "4e", 0, 0, 0.3028], ["O", "8g", 0, 0.5, 0.098]], "relaxed_in": "r²SCAN+U (U = 1.7 eV on Mn)", "starting_structure": "a calculated one from the Materials Project"}, "ground_state": {"method": "r²SCAN+U", "program": "our DFT code", "energy_above_hull_meV_per_atom": 24, "magnetic_order": "antiferromagnetic"}, "notes_on_the_results": {"notes": ["The remaining notes are on the crystal's structure and ground state.", "Another structure of this formula, a measured one (COD 2012432) in space group Cmc2_1, lies 18 meV per atom below the crystal."]}, "run_times": {"this_property": ["Our DFT code, r²SCAN+U single point with density of states, 2 runs (24 atoms, 5×5×5 k-mesh, 11×11×11 k-mesh for the density of states, spin-polarised): 44 to 53 s each on 16 vCPUs (AMD EPYC).", "Of these, the runs added for the analysis of the shells (methods run: r²SCAN+U) used 12 vCPU-minutes.", "Of these, the runs added for the analysis of the band edges (methods run: r²SCAN+U) used 14 vCPU-minutes.", "A calculation may also rest on runs that weren't added for it."]}}